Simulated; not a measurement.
{"formula": "CdZn2O3", "space_group": "Cc", "property": "band gap's change with temperature", "method": {"name": "the non-adiabatic theory of Allen, Heine and Cardona, with r²SCAN's electrons and harmonic phonons from displaced atoms in a supercell, and a learned potential's thermal expansion", "program": "VASP 6.6.1, with our DFT code for the Born charges, the electronic permittivity and the expansion's effect on the gap; UPET 0.3.1 for the learned potentials; phonopy 4.13.0 to test the phonons; and our own scripts for the force constants, the longest polar waves, Fröhlich's estimate and the expansion", "known_error": "In our tests on tetrahedral group IV, III–V and II–VI semiconductors, 12 slopes near 300 K were typically 12% off measurement, mostly too gentle, and 15 zero-point shifts 40% off (most against the values in Miglio et al., arXiv:2011.12765), mostly too large in size, but other crystals may err far more: in LiH the method missed nearly all of the gap's measured fall from 0 to 300 K."}, "notes": ["Each shift, and each change of the cell, is from the static crystal, whose atoms are at rest. A band edge's shift is positive upward in energy. The edges' wave vectors are the ground state's, and a real or warm crystal may order its valleys otherwise. Excitons, spin–orbit coupling and the phonons' anharmonicity are left out.", "The thermal expansion is by the quasi-harmonic approximation to first order, in the learned potential PET-OMAD, on a structure that the potential relaxed and DFT didn't. Its strains are put on the cell that is given, and DFT gives their effect on the gap.", "Such potentials' expansions are typically 10 to 20% off measurement, and sometimes far more, and they often err on which axis expands more.", "The phonons were calculated in one supercell, of 96 atoms and with one wave vector for its electrons, and interpolated to a mesh of 14×14×14, with a correction for longer polar waves.", "A broadening of the levels by 20 meV leaves the polar phonons' part of the slope unsure by about 20%, and usually too steep.", "The interpolation has the atoms' dipoles but not their quadrupoles, which overstates the piezoelectric coupling to sound, and can steepen the gap's fall by a few hundredths of a meV/K.", "Fröhlich's binding, αħω, is what the field of the polar phonons alone would give a carrier at its band edge, and is only for comparison. Its mass is the square of the mean of √m over directions and over the edge's bands, a polar phonon's energy from the edge.", "The gap at 300 K is the ground state's gap plus the shift, so it has that gap's error.", "The remaining notes are on the crystal's structure and ground state.", "The gap of an oxide of Zn, Cd, In or tetravalent Sn in r²SCAN is often half the real one."], "structure": {"cell": {"a": 5.761, "b": 10.081, "c": 5.713, "beta": 108.58}, "sites": [["Cd", "4a", 0, 0.0876, 0], ["Zn", "4a", 0.0004, 0.4176, 0.0068], ["Zn", "4a", 0.0017, 0.2558, 0.508], ["O", "4a", 0.0987, 0.4189, 0.3716], ["O", "4a", 0.1405, 0.2671, 0.8741], ["O", "4a", 0.1429, 0.0986, 0.403]], "relaxed_in": "r²SCAN", "starting_structure": "a calculated one from the Alexandria database"}, "values": {"slope_at_300_K_meV_per_K": -0.31, "zero_point_shift_meV": -159, "shift_at_300_K_meV": -216, "change_from_0_to_300_K_meV": -57, "band_gap_at_300_K_in_r²SCAN_eV": 0.35, "by_vibrations_at_a_fixed_lattice": {"slope_at_300_K_meV_per_K": -0.24, "zero_point_shift_meV": -152, "shift_at_300_K_meV": -194}, "by_thermal_expansion": {"slope_at_300_K_meV_per_K": -0.06, "zero_point_shift_meV": -7, "shift_at_300_K_meV": -22}, "valence_edge_at_a_fixed_lattice": {"at": "Γ", "slope_at_300_K_meV_per_K": 0.17, "zero_point_shift_meV": 106, "shift_at_300_K_meV": 136}, "conduction_edge_at_a_fixed_lattice": {"at": "Γ", "slope_at_300_K_meV_per_K": -0.07, "zero_point_shift_meV": -47, "shift_at_300_K_meV": -58}, "frohlich_coupling": {"hole": 1.5, "electron": 0.45}, "frohlich_binding_meV": {"hole": 97, "electron": 28}, "frohlich_mass_m_e": {"hole": 1.5, "electron": 0.13}, "mean_electronic_permittivity": 5.6, "mean_static_permittivity": 10.6, "mean_polar_phonon_meV": 63, "mean_phonon_meV": 37, "rms_displacement_along_one_axis_pm": {"O": {"0 K": 5.6, "300 K": 9.6}, "Zn": {"0 K": 4.4, "300 K": 9.5}, "Cd": {"0 K": 4.2, "300 K": 10.6}}, "volume_change_in_a_learned_potential_percent": {"0 K": 0.61, "300 K": 0.42}, "axes_change_at_300_K_in_a_learned_potential_percent": {"a": -0.41, "b": 0.7, "c": -0.49}}, "ground_state": {"method": "r²SCAN", "program": "our DFT code", "energy_above_hull_meV_per_atom": 47, "band_gap_eV": 0.57, "magnetic_order": "none"}, "notes_on_the_results": {"notes": ["A second learned potential, PET-MAD, gives its own expansion, likewise of a structure that it relaxed, which moves the gap by −4 meV at 0 K and −6 meV at 300 K, with a slope of −0.019 meV/K.", "Halving that mesh moves the shifts at 0 and 300 K by 21 and 10 meV, and the slope by 0.04 meV/K.", "In VASP's runs for the vibrations, the gap between the wave vectors of the ground state's edges is 0.57 eV before any shift."]}, "run_times": {"this_property": ["Our DFT code, r²SCAN single point, 8 runs (12 atoms, 294 k-points): 37 to 78 s each on 4 vCPUs (Intel Xeon), summing to 7.1 min.", "Our DFT code, r²SCAN DFPT permittivity and Born charges with their ground state (12 atoms, 294 k-points, further k-points of its own for the field's response): 21 min on 4 vCPUs (Intel Xeon Platinum 8259CL).", "The learned potential PET-OMAD, relaxation, and quasi-harmonic phonons in supercells (12-atom unit cell): 3.0 min on 4 vCPUs (AMD EPYC).", "Our DFT code, r²SCAN single point with band energies, 7 runs (12 atoms, bands at 75 k-points): from 12 s (135 k-points) to 22 s (160 k-points) on 16 vCPUs (Intel Xeon), summing to 1.9 min.", "The learned potential PET-MAD, relaxation, and quasi-harmonic phonons in supercells (12-atom unit cell): 3.8 min on 4 vCPUs (AMD EPYC)."]}}